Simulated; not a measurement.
{"formula": "Fe3PdSb8", "space_group": "P2/m", "property": "magnetic ground state among collinear orders", "method": {"name": "r²SCAN", "program": "dft", "known_error": "On metals of V to Ni other than oxides and halides in our tests, it told rightly whether a magnet has a net moment or is an antiferromagnet in 82 of 96, made strong magnets' net moments 14% too large on average, and gave moments to 13 of 22 that have no magnetic order. Its competing phases and elements may have used any of our builds. Put on one zero, their energies agreed within 0.13 meV per atom in nine of ten, but about one magnetic run in fifty ended in another state."}, "notes": ["The moments are spins alone, and a site's is that within a sphere whose radius is about 0.4 of its atom's shortest bond.", "A label such as Fe1 counts that element's sites, in the structure's order.", "The values with spin–orbit coupling rest on a further run, with no atom moved and the spins started along c. All the others leave it out.", "r²SCAN puts the magnetic metals Cr, Fe and Co too low in energy beside many of their compounds, so one that has been made can seem unstable, most of all where that element is among its competing phases.", "Plain r²SCAN's moments in the antiferromagnetic metals that we tested were about right where the measured ones are large, but 1 to 2 μB too high where those are about 2 μB or less. Plain r²SCAN also gives moments, small or large, to many metals that have no magnetic order."], "caution": "Some of these results are doubtful; see the notes after them.", "values": {"magnetic_order": "antiferromagnetic", "kind_of_order_is_decided_in_this_method": false, "net_moment_μB_per_formula_unit": 0.0, "site_moments_μB": {"Fe1": [2.02, -2.02], "Fe2": [1.28, -1.28], "Sb3": [0.06, -0.06]}, "with_spin_orbit": {"sizes_of_spin_moments_μB": {"Fe": {"from": 1.29, "to": 2.01}}}, "without_it_on_the_same_k_points": {"sizes_of_spin_moments_μB": {"Fe": {"from": 1.29, "to": 2.01}}}, "list_of_orders": [{"order": "spins opposed in none of the Fe1–Fe1 pairs at 3.42 Å, half of the Fe1–Fe2 pairs at 4.64 Å, half at 4.66 Å and all of the Fe2–Fe2 pairs at 6.60 Å", "energy_meV_per_magnetic_atom": -17.4}, {"order": "the ground state's order (spins opposed in none of the Fe1–Fe1 pairs at 3.42 Å, none of the Fe1–Fe2 pairs at 4.64 Å, all at 4.66 Å and all of the Fe2–Fe2 pairs at 6.60 Å)", "energy_meV_per_magnetic_atom": -16.3}, {"order": "spins opposed in none of the Fe1–Fe1 pairs at 3.42 Å, none of the Fe1–Fe2 pairs at 4.64 Å, all at 4.66 Å and none of the Fe2–Fe2 pairs at 6.60 Å", "energy_meV_per_magnetic_atom": -15.5}, {"order": "parallel spins", "energy_meV_per_magnetic_atom": 0}, {"order": "spins opposed in all of the Fe1–Fe1 pairs at 3.42 Å, half of the Fe1–Fe2 pairs at 4.64 Å, half at 4.66 Å and none of the Fe2–Fe2 pairs at 6.60 Å", "energy_meV_per_magnetic_atom": 30}]}, "structure": {"cell": {"a": 5.711, "b": 3.428, "c": 13.122, "beta": 89.89}, "sites": [["Fe", "1a", 0, 0, 0], ["Fe", "2n", 0.4996, 0.5, 0.7517], ["Pd", "1c", 0, 0, 0.5], ["Sb", "2m", 0.1994, 0, 0.6876], ["Sb", "2m", 0.2039, 0, 0.1791], ["Sb", "2n", 0.305, 0.5, 0.9282], ["Sb", "2n", 0.3199, 0.5, 0.4242]], "relaxed_in": "r²SCAN", "starting_structure": "a calculated one, made by putting other elements into a structure from the Materials Project or the Crystallography Open Database and relaxing it with the learned potential PET-OMat"}, "ground_state": {"method": "r²SCAN", "program": "dft", "energy_above_hull_meV_per_atom": 58}, "notes_on_the_results": {"notes": ["By their coarse meshes of k-points, the list's energies can be several meV off.", "The magnetic order is undecided, since the lowest states are too close to rank with confidence. One of them has a net moment of 1.6 μB per formula unit, and the values are for another. Spins are parallel out to 3.43 Å, and opposed in half of the Fe1–Fe2 pairs at 4.66 Å and in all of the Fe1–Fe1 pairs at 5.71 Å. The spins form alternating (102) layers, 4.3 Å apart.", "This is the lowest state found from 23 collinear starts. The list's distances and energies, per Fe, are from rougher runs with fewer k-points, on the structure relaxed from parallel spins. With the two compared states relaxed and with the full k-points, this state lies 19.2 meV per Fe below parallel spins. The order that is lowest in the list ends 2.0 meV per Fe above this one. The list leaves out further states, from −7.2 up."]}}